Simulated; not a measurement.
{"formula": "Y2Bi2O7", "space_group": "P2_1", "property": "relaxed structure and formation energy", "method": {"name": "r²SCAN", "program": "dft", "known_error": "On oxides and halides in our tests, it missed measured formation enthalpies by 0.07 eV per atom and volumes by 1% on average. Its competing phases and elements may have used any of our builds. Put on one zero, their energies agreed within 0.13 meV per atom in nine of ten, but about one magnetic run in fifty ended in another state."}, "notes": ["A learned potential took the relaxation's first steps, and DFT finished it. No distortion of lower symmetry was looked for, except any that an order of spins or orbitals brings, so the crystal may be unstable against one.", "The values with spin–orbit coupling rest on a further run, with no atom moved. All the others leave it out. In our tests on four compounds of Pb, formation energies lay 0.12 eV per atom below measured enthalpies on average without the coupling, and 0.03 below with it.", "The hull is built from a list of measured and predicted phases of these elements, in the same method. Most of those were relaxed by a learned potential and then loosely by DFT, which in a few left the potential's cell as it was.", "In our tests the cohesive energies of 22 transition metals missed by 0.4 eV per atom on average, and a compound carries its elements' errors in proportion.", "Without spin–orbit coupling, which lowers free atoms of Tl, Pb, Bi and Po, the cohesive energy is too high.", "A label such as Y1 counts that element's sites, in the structure's order.", "The formation energy is relative to hcp Y (ferromagnetic in r²SCAN, unlike the real metal; the moments lower that metal by about 40 meV per Y atom), rhombohedral Bi and O₂ molecules.", "The gap in r²SCAN is typically 20 to 30% too narrow, by our tests."], "structure": {"cell": {"a": 8.407, "b": 5.556, "c": 13.847, "beta": 98.23}, "sites": [["Y", "2a", 0.1226, 0, 0.0432], ["Y", "2a", 0.2721, 0.4428, 0.8702], ["Y", "2a", 0.3116, 0.8717, 0.6494], ["Y", "2a", 0.3209, 0.4459, 0.4519], ["Bi", "2a", 0.0061, 0.931, 0.7918], ["Bi", "2a", 0.0081, 0.4243, 0.5993], ["Bi", "2a", 0.3529, 0.9379, 0.2923], ["Bi", "2a", 0.4294, 0.4512, 0.154], ["O", "2a", 0.0499, 0.2257, 0.9053], ["O", "2a", 0.1023, 0.7177, 0.9246], ["O", "2a", 0.1195, 0.7049, 0.522], ["O", "2a", 0.141, 0.6971, 0.33], ["O", "2a", 0.1439, 0.5886, 0.7219], ["O", "2a", 0.1635, 0.1692, 0.3759], ["O", "2a", 0.2127, 0.2267, 0.5837], ["O", "2a", 0.2118, 0.2551, 0.1756], ["O", "2a", 0.3096, 0.7795, 0.1411], ["O", "2a", 0.3329, 0.0815, 0.8129], ["O", "2a", 0.3792, 0.3149, 0.0172], ["O", "2a", 0.4404, 0.5465, 0.3123], ["O", "2a", 0.4527, 0.6426, 0.7853], ["O", "2a", 0.4648, 0.7017, 0.5518]], "relaxed_in": "r²SCAN", "before_relaxation": {"source": "a calculated one from the Alexandria database", "space_group": "P2_1", "cell": {"a": 8.522, "b": 5.63, "c": 13.987, "beta": 98.36}, "sites": [["Y", "2a", 0.1169, 0, 0.0436], ["Y", "2a", 0.2735, 0.4535, 0.8705], ["Y", "2a", 0.3136, 0.8897, 0.6487], ["Y", "2a", 0.3213, 0.4611, 0.4519], ["Bi", "2a", 0.0041, 0.9379, 0.7917], ["Bi", "2a", 0.0086, 0.4422, 0.5996], ["Bi", "2a", 0.3515, 0.9567, 0.291], ["Bi", "2a", 0.4314, 0.4666, 0.1537], ["O", "2a", 0.0555, 0.2328, 0.9077], ["O", "2a", 0.1029, 0.7226, 0.9246], ["O", "2a", 0.1224, 0.7219, 0.5219], ["O", "2a", 0.1373, 0.7116, 0.3284], ["O", "2a", 0.1455, 0.6143, 0.7221], ["O", "2a", 0.1638, 0.1889, 0.3721], ["O", "2a", 0.2144, 0.2431, 0.5819], ["O", "2a", 0.2142, 0.2629, 0.1716], ["O", "2a", 0.3084, 0.7945, 0.1404], ["O", "2a", 0.3281, 0.0965, 0.8082], ["O", "2a", 0.3945, 0.3441, 0.014], ["O", "2a", 0.4393, 0.5642, 0.3136], ["O", "2a", 0.4516, 0.656, 0.7833], ["O", "2a", 0.4676, 0.7128, 0.5531]]}}, "values": {"formation_energy_eV_per_atom": -2.321, "energy_above_hull_meV_per_atom": 76, "cohesive_energy_eV_per_atom": 5.29, "band_gap_eV": 1.63, "gap_is_direct": false, "least_direct_gap_eV": 1.65, "density_g_per_cm3": 7.34, "volume_Å3_per_atom": 14.55, "magnetic_order": "none", "formation_energy_with_spin_orbit_eV_per_atom": -2.235, "band_gap_with_spin_orbit_eV": 1.65, "least_direct_gap_with_spin_orbit_eV": 1.66, "dimensions_of_bonding": 3, "is_polar": true, "nearest_neighbours_Å": {"Bi–O": 2.03, "Y–O": 2.2}, "neighbours": {"Y1": "7 O (6 at 2.26 to 2.35 and 1 at 2.84 Å)", "Y2": "6 O at 2.22 to 2.33 Å [YO₆ octahedron, angles 69 to 114°]", "Y3": "7 O at 2.21 to 2.53 Å and 3 Bi (1 at 3.26, 1 at 3.47 and 1 at 3.56 Å)", "Y4": "7 O at 2.20 to 2.52 Å", "Bi1": "7 O (5 at 2.18 to 2.49 and 2 at 2.85 to 2.93 Å) and 5 Y at 3.47 to 3.68 Å [1 more O at 3.52 Å]", "Bi2 and Bi4": "6 O at 2.03 to 2.24 Å [BiO₆ octahedron, uneven bonds, angles 77 to 113°]", "Bi3": "7 O at 2.25 to 2.87 Å", "O1 and O2": "1 Bi at 2.24 to 2.26 Å and 3 Y at 2.26 to 2.34 Å", "O3": "2 Bi at 2.18 and 2.22 Å and 2 Y at 2.40 and 2.52 Å", "O4": "3 Bi (1 at 2.11, 1 at 2.35 and 1 at 2.44 Å) and 1 Y at 2.52 Å", "O5 and O13": "2 Bi (1 at 2.10 to 2.11 and 1 at 2.37 to 2.49 Å) and 2 Y at 2.32 to 2.43 Å", "O6": "3 Bi (1 at 2.05, 1 at 2.46 and 1 at 2.93 Å) and 1 Y at 2.20 Å", "O7": "1 Bi at 2.08 Å and 2 Y at 2.28 and 2.47 Å", "O8": "3 Bi (1 at 2.18, 1 at 2.19 and 1 at 2.56 Å) and 1 Y at 2.35 Å", "O9": "2 Bi at 2.08 and 2.25 Å and 1 Y at 2.28 Å", "O10": "2 Bi at 2.11 and 2.85 Å and 2 Y at 2.24 and 2.53 Å", "O11": "1 Bi at 2.03 Å and 2 Y at 2.22 and 2.84 Å", "O12": "2 Bi at 2.24 and 2.30 Å and 2 Y at 2.29 and 2.37 Å", "O14": "3 Y (1 at 2.21, 1 at 2.22 and 1 at 2.26 Å) and 1 Bi at 2.87 Å"}, "shortest_distances_of_other_pairs_Å": {"Bi–Bi": 3.43, "Y–Y": 3.56}, "lowest_mixture_of_other_formulas": [{"formula": "Y3BiO7", "space_group": "P-1", "share_of_atoms": 0.667, "formation_energy_eV_per_atom": -2.997, "structure_is_by_analogy": true}, {"formula": "Bi4O7", "space_group": "P-1", "share_of_atoms": 0.333, "formation_energy_eV_per_atom": -1.197, "structure_is_from": "the Materials Project"}], "energy_above_that_mixture_meV_per_atom": 76}, "notes_on_the_results": {"notes": ["Through its 6 to 7 O, each Y shares a face with 0 to 1 Bi, edges with 2 to 4 Y and 2 to 5 Bi, and corners with 1 to 3 Y and 2 to 5 Bi. Through its 6 to 7 O, each Bi shares a face with 0 to 1 Y, edges with 1 to 6 Y and 2 to 4 Bi, and corners with 1 to 5 Y and 1 to 4 Bi.", "Another structure of this formula, one from the Materials Project in space group P2_1 too but with its atoms arranged differently, lies 39 meV per atom above the crystal.", "No moments survive from a start with parallel spins.", "The band gap is indirect, from the zone-boundary point k = (0, 0.5, 0) to the zone-boundary point k = (0, 0, 0.5). The least direct gap lies at Γ. Here k is in the reciprocal axes of the conventional cell."]}, "run_times": {"relaxation_and_ground_state": ["The learned potential PET-MAD, first guess at the structure, which DFT may not use (44 atoms): 17 s on 4 vCPUs (Intel Xeon).", "r²SCAN single point, 2 runs (44 atoms): 28 s (18 k-points, spin-polarised) and 38 s (72 k-points) on 16 vCPUs (AMD EPYC).", "r²SCAN single point (44 atoms, 12 k-points): 43 s on 4 vCPUs (AMD EPYC).", "r²SCAN relaxation (44 atoms, 18 k-points, 10 steps): 57 s on 16 vCPUs (AMD EPYC).", "r²SCAN single point with band energies, 3 runs (44 atoms, 18 k-points): from 22 s (bands at 11 k-points) to 48 s (bands at 43 k-points) on 16 vCPUs (AMD EPYC), summing to 1.8 min.", "r²SCAN+SOC single point with band energies (44 atoms, 12 k-points, bands at 12 k-points): 64 s on 16 vCPUs (AMD EPYC).", "Together these used 83 vCPU-minutes."]}}